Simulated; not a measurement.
{"formula": "Ba3Cu2Al2F16", "space_group": "P2_1", "property": "a calculation that gave no result", "of": {"calculation": "magnetocrystalline anisotropy", "settings": {"functional": "r2SCAN", "self-consistent": false}}, "method": {"name": "magnetocrystalline anisotropy, for the crystal as relaxed in r²SCAN+U (U = 3 eV on Cu)", "program": "dft"}, "notes": ["The remaining notes are on the crystal's structure and ground state.", "In our tests on five chlorides and bromides, the gap in r²SCAN with a U was up to 1.5 eV too narrow. We have tested no fluoride, whose gap may be several eV too narrow.", "r²SCAN+U can choose the wrong magnetic order, or give one to a crystal that really has none."], "caution": "The crystal's structure or ground state is in some doubt; see the notes after the results.", "structure": {"cell": {"a": 7.326, "b": 5.303, "c": 16.005, "beta": 96.42}, "sites": [["Ba", "2a", 0.1661, 0, 0.1146], ["Ba", "2a", 0.2541, 0.0698, 0.5303], ["Ba", "2a", 0.311, 0.02, 0.8164], ["Cu", "2a", 0.2158, 0.5485, 0.304], ["Cu", "2a", 0.4382, 0.0743, 0.3294], ["Al", "2a", 0.0796, 0.5803, 0.6596], ["Al", "2a", 0.33, 0.5267, 0.9754], ["F", "2a", 0.0323, 0.3857, 0.366], ["F", "2a", 0.0516, 0.6317, 0.2093], ["F", "2a", 0.0572, 0.6322, 0.7677], ["F", "2a", 0.1007, 0.5567, 0.5469], ["F", "2a", 0.1405, 0.9279, 0.3611], ["F", "2a", 0.1426, 0.7358, 0.9472], ["F", "2a", 0.186, 0.2587, 0.9554], ["F", "2a", 0.2073, 0.2973, 0.678], ["F", "2a", 0.2939, 0.7608, 0.6709], ["F", "2a", 0.3012, 0.5348, 0.0838], ["F", "2a", 0.3633, 0.2572, 0.2316], ["F", "2a", 0.3885, 0.3974, 0.3898], ["F", "2a", 0.4014, 0.5184, 0.8727], ["F", "2a", 0.4077, 0.7639, 0.2622], ["F", "2a", 0.4687, 0.8228, 0.9931], ["F", "2a", 0.498, 0.4208, 0.5671]], "relaxed_in": "r²SCAN+U (U = 3 eV on Cu)", "starting_structure": "a measured one from the Crystallography Open Database"}, "ground_state": {"method": "r²SCAN+U", "program": "dft", "energy_above_hull_meV_per_atom": 0, "magnetic_order": "ferrimagnetic", "kind_of_order_is_decided_in_this_method": false}, "notes_on_the_results": {"notes": ["The anisotropy is not settled, since second variation couldn't be solved, and self-consistent runs alone aren't made for an order of so low a symmetry. The finest k-mesh has 18 points, with a smearing of 0.05 eV.", "The remaining notes are on the crystal's structure and ground state.", "The magnetic order is undecided, since the lowest states are too close to rank with confidence. Its opposed Cu moments are equal, as in an antiferromagnet, and it counts as ferrimagnetic only because no symmetry relates their sites."]}, "run_times": {"this_calculation": ["r²SCAN single point with force-theorem magnetic anisotropy, stopped by an error (46 atoms, 18 k-points, spin-polarised): 3.3 min on 16 vCPUs (AMD EPYC).", "r²SCAN single point (46 atoms, 18 k-points, spin-polarised): 44 s on 16 vCPUs (AMD EPYC).", "pymatgen, Ewald sums of magnetic dipoles: 1 s on 4 vCPUs (AMD EPYC).", "Together these used 65 vCPU-minutes."]}}